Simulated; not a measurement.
{"formula": "Mg2Au5Al", "space_group": "Pbam", "property": "optical response and colour of a metal", "method": {"name": "r²SCAN", "program": "dft", "known_error": "In our tests on 21 metals, its reflectance near 633 nm missed the measured one by 4 percentage points in the median, but by 19 to 28 in copper, TiN and AuAl₂, and in an earlier test by 38 in VN."}, "notes": ["The spectrum is that of independent particles, without local fields or spin–orbit coupling. The free electrons' damping isn't calculated, but taken as 0.1 eV. The transitions between bands are smeared by 0.1 eV, and their lifetimes, which would smooth peaks and dips, are left out.", "A reflectance is a flat surface's at normal incidence, and the colour is that of its mirror reflection in daylight. They and ε are means over polarisations. The film is free-standing and has that mean ε, and the sunlight is AM1.5G. The sphere is far smaller than the wavelength, and a value for a range is a mean over photon energy.", "r²SCAN puts the filled d bands of Au too high, so any transitions from them begin too low, in a true metal by some tenths of an eV.", "The lowest plasmon is taken as the first energy at which ε₁ rises through zero with an ε₂ under 2, or under 5 if that zero is sharp."], "structure": {"cell": {"a": 5.628, "b": 11.144, "c": 4.337}, "sites": [["Mg", "4g", 0.1759, 0.1424, 0], ["Au", "2b", 0, 0, 0.5], ["Au", "4g", 0.183, 0.3994, 0], ["Au", "4h", 0.0656, 0.7374, 0.5], ["Al", "2d", 0, 0.5, 0.5]], "relaxed_in": "r²SCAN", "starting_structure": "a calculated one from the Alexandria database"}, "values": {"unscreened_plasma_energy_of_free_electrons_eV": 6.99, "least_unscreened_plasma_energy_over_polarisations_eV": 6.8, "polarisation_of_plasmon_and_onset": "none, as they are those of the mean ε", "lowest_plasmon_eV": null, "interband_onset_eV": null, "reflectance_percent": {"450 nm": 73, "550 nm": 78, "633 nm": 80, "650 nm": 80}, "permittivity_at_633_nm": {"ε1": -23, "ε2": 17}, "interband_ε2": {"0.5 eV": 98, "0.75 eV": 51, "1 eV": 40, "1.25 eV": 32, "1.5 eV": 24, "2 eV": 15, "3 eV": 6.2, "5 eV": 3.5}, "plasmonic_quality_−ε1/ε2_at_633_nm": 1.4, "colour_CIELAB": {"L*": 91, "a*": 0, "b*": 3, "C*": 3}, "sunlight_absorbed_by_an_opaque_piece_percent": 20, "daylight_through_a_10_nm_film_percent": 24, "width_of_hyperbolic_range_eV": 0.0, "absorption_of_a_small_sphere_in_water_um2_per_um3": {"400 to 700 nm": 15, "700 to 1350 nm": 2.3}, "mean_interband_ε2_from_800_to_2500_nm": 44}, "ground_state": {"method": "r²SCAN", "program": "dft", "energy_above_hull_meV_per_atom": 6, "magnetic_order": "none"}, "notes_on_the_results": {"notes": ["The free electrons' plasma energy is 6.99 eV (6.8 along a, 6.8 along b and 7.3 along c). The mean ε₁ first rises through zero at 7.65 eV, but with an ε₂ of 2.8 that is too damped to count as a plasmon. With such a loss a zero counts only if its width is under a fifth of its energy, and this one's width is more than that energy. The mean ε has no plasmon up to 21 eV.", "The mean ε₂ of the transitions between bands is already over 1 at 0.3 eV, the lowest energy that is looked at, so no onset is given.", "At 633 nm, depending on the polarisation, it reflects 79% along a, 78% along b and 82% along c, a contrast of 4 points.", "Between 0.5 and 5 eV, a small sphere of it in water absorbs with its most prominent peak at 4.41 eV, where its cross-section for each volume is 120 μm² per μm³ and ε is −2.6 + 3.5i for the polarisation that absorbs most. The sphere's plasmon needs ε₁ near −3.5 and a small ε₂.", "From 7.40 eV to 7.83 eV, ε₁ is negative for one polarisation and positive for another. But to count as hyperbolic it has to be larger in size than ε₂ in both, and no such range is 0.05 eV wide. Within that stretch it comes nearest at 7.59 eV, where ε is −0.09 + 2.8i along a, −0.10 + 2.7i along b and 0.10 + 2.9i along c."]}, "run_times": {"this_property": ["r²SCAN single point with independent-particle optics (16 atoms, 216 k-points, 203 bands, k·p interpolation between the k-points): 4.3 min on 4 vCPUs (AMD EPYC)."]}}